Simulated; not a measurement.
{"formula": "Sr3Ca4", "space_group": "Immm", "property": "electric field gradients and quadrupole couplings", "method": {"name": "r²SCAN", "program": "dft", "known_error": "In our tests on 74 crystals, none a known magnet or with a U, 83 quadrupole couplings lay typically 10% from the measured ones, but small ones can be far off, and in four salts with nearly degenerate d orbitals Fe's Mössbauer splittings were mostly 1.6 to 3 times too large."}, "notes": ["The gradients are for atoms at rest. Vzz is the tensor's principal value of largest size. A coupling is the size of eQVzz/h, for the isotope's tabulated quadrupole moment Q (Stone, IAEA, INDC(NDS)-0833, 2021). A site's number counts its element's sites in the structure's order.", "The gradients are those of the magnetic state, whose order, uneven filling of the orbitals or slight distortion can give a site a gradient or an asymmetry that the structure's symmetry forbids. Where it makes a site's atoms differ, the largest is given. An NQR line leaves out the hyperfine field of that order, which would split it."], "caution": "Some of these results are doubtful; see the notes after them.", "structure": {"cell": {"a": 4.119, "b": 5.732, "c": 28.846}, "sites": [["Sr", "2a", 0, 0, 0], ["Sr", "4i", 0, 0, 0.1445], ["Ca", "4i", 0, 0, 0.2836], ["Ca", "4i", 0, 0, 0.4277]], "relaxed_in": "r²SCAN", "starting_structure": "a calculated one from the Alexandria database"}, "values": {"sites": {"Sr1": {"Vzz_1e21_V_per_m2": 0.73, "asymmetry": 0.69, "isotope": "87Sr", "quadrupole_coupling_size_MHz": 5.4, "highest_NQR_line_MHz": 0.864}, "Sr2": {"Vzz_1e21_V_per_m2": -0.68, "asymmetry": 0.76, "isotope": "87Sr", "quadrupole_coupling_size_MHz": 5.02, "highest_NQR_line_MHz": 0.797}, "Ca1": {"Vzz_1e21_V_per_m2": 0.25, "asymmetry": 0.96, "Vzz_axis": "along c", "isotope": "43Ca", "quadrupole_coupling_size_MHz": 0.249, "highest_NQR_line_MHz": 0.048}, "Ca2": {"Vzz_1e21_V_per_m2": -0.27, "asymmetry": 0.48, "Vzz_axis": "along c", "isotope": "43Ca", "quadrupole_coupling_size_MHz": 0.268, "highest_NQR_line_MHz": 0.056}}}, "ground_state": {"method": "r²SCAN", "program": "dft", "energy_above_hull_meV_per_atom": 25, "magnetic_order": "ferromagnetic", "kind_of_order_is_decided_in_this_method": false}, "notes_on_the_results": {"notes": ["At Ca1, a coarser mesh of k-points changes the gradient by 11%.", "At Ca2, a coarser mesh of k-points changes the gradient by 7%.", "At Sr1 and Sr2, a coarser mesh of k-points may change the gradient by up to a quarter, or by 0.04 × 10²¹ V/m² where it is small.", "Where the asymmetry is near 1, Vzz's sign and axis say little.", "The remaining notes are on the crystal's structure and ground state.", "The magnetic order is undecided, since the lowest states are too close to rank with confidence. DFT often gives a metal weak moments that the real one lacks, so this one's may not be real."]}, "run_times": {"this_property": ["r²SCAN single point with electric field gradients, 2 runs (7 atoms, spin-polarised): 98 s (720 k-points) and 2.1 min (1,280 k-points) on 16 vCPUs (AMD EPYC)."]}}